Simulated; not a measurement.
{"formula": "BaPdO2", "space_group": "Cmcm", "property": "electric field gradients and quadrupole couplings", "method": {"name": "r²SCAN", "program": "dft", "known_error": "In our tests on 74 crystals, 83 quadrupole couplings of various elements lay typically 10% from the measured ones, and within 25% four times in five, though small ones can be far off."}, "notes": ["The gradients are for atoms at rest. Vzz is the tensor's principal value of largest size. A coupling is the size of eQVzz/h, for the isotope's tabulated quadrupole moment Q (Stone, IAEA, INDC(NDS)-0833, 2021).", "The remaining notes are on the crystal's structure and ground state.", "In our tests on compounds of Rh, Ir, Pd, Pt or Au with oxygen or a halogen, the gap in r²SCAN was typically 30 to 50% narrower than HSE06's, which may itself be too wide."], "caution": "The crystal's structure or ground state is in some doubt; see the notes after the results.", "structure": {"cell": {"a": 4.553, "b": 11.133, "c": 5.998}, "sites": [["Ba", "4c", 0, 0.1889, 0.25], ["Pd", "4c", 0, 0.4938, 0.25], ["O", "8f", 0, 0.376, 0.5103]], "relaxed_in": "r²SCAN", "starting_structure": "a calculated one, made by putting other elements into a structure from the Materials Project or the Crystallography Open Database and relaxing it with the learned potential PET-OMat"}, "values": {"sites": {"Ba": {"Vzz_1e21_V_per_m2": -4.71, "asymmetry": 0.14, "isotope": "137Ba", "quadrupole_coupling_size_MHz": 26.9, "highest_NQR_line_MHz": 13.5}, "Pd": {"Vzz_1e21_V_per_m2": null}, "O": {"Vzz_1e21_V_per_m2": -8.78, "asymmetry": 0.16, "Vzz_axis": "along a", "isotope": "17O", "quadrupole_coupling_size_MHz": 5.43, "highest_NQR_line_MHz": 1.62}}}, "ground_state": {"method": "r²SCAN", "program": "dft", "energy_above_hull_meV_per_atom": 21, "magnetic_order": "none"}, "notes_on_the_results": {"notes": ["In 10²¹ V/m², Vzz comes out as −7.19 (asymmetry 0.53) at Pd. That isn't given as a value, since it's what is left of large parts that cancel, on which our codes have disagreed.", "By Löwdin's projections, O's p orbital along the axis of Vzz holds 1.80 electrons, and the two across it 1.58 each on average. These counts move charge from anions to cations, so they compare only between sites with like neighbours, and to about 0.03 electron. In our tests such counts followed large changes of a gradient, but not always those of about 10%.", "The remaining notes are on the crystal's structure and ground state.", "The crystal lies 21 meV per atom above another structure of this formula, one from our own calculations in space group Pnma."]}, "run_times": {"this_property": ["r²SCAN single point with electric field gradients (8 atoms, 300 k-points): 10 s on 4 vCPUs (AMD EPYC).", "r²SCAN single point (8 atoms, 300 k-points): 11 s on 4 vCPUs (AMD EPYC).", "Together these used 84 vCPU-seconds."]}}